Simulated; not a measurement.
{"formula": "CrFeAl4", "space_group": "P4/mmm", "property": "Bader charges", "method": {"name": "r²SCAN, with Bader's analysis of the density", "program": "our DFT code", "known_error": "In our tests on over 100 crystals, our DFT code's and VASP's mean charges of an element differed by 0.01 e in the median, and by about 0.3 e at most, in perchlorates, where our DFT code's match a calculation with all the electrons."}, "notes": ["Sites are numbered by element in the order of the structure's list, and are given only where an element's atoms differ by 0.05 e or more.", "A Bader charge is not an oxidation state: in a salt it's usually smaller, and in an alloy it also counts how the atoms share the space.", "Our own script averages the atoms' charges, and gives any maximum of the density on a bond between two like atoms of a non-metal or metalloid to those atoms.", "Electrons between the atoms, as in an electride, count as an atom's unless the density has a maximum there.", "The remaining notes are on the crystal's structure and ground state.", "r²SCAN puts the magnetic metals Cr, Fe and Co too low in energy beside many of their compounds, so one that has been made can seem unstable, most of all where that element is among its competing phases.", "r²SCAN can give a metal moments that are too large, or that the real one lacks, and can choose the wrong order."], "values": {"mean_charges_e": {"Cr": -0.9, "Fe": -2.52, "Al": 0.85}, "charges_of_unlike_sites_e": {"Al1": 1.25, "Al2": 0.46}, "mean_basin_volumes_Å3": {"Cr": 16.9, "Fe": 21.3, "Al": 10.4}}, "structure": {"cell": {"a": 3.021, "c": 8.771}, "sites": [["Cr", "1a", 0, 0, 0], ["Fe", "1d", 0.5, 0.5, 0.5], ["Al", "2g", 0, 0, 0.3523], ["Al", "2h", 0.5, 0.5, 0.165]], "relaxed_in": "r²SCAN", "starting_structure": "a calculated one from the Open Quantum Materials Database"}, "ground_state": {"method": "r²SCAN", "program": "our DFT code", "energy_above_hull_meV_per_atom": 45, "magnetic_order": "antiferromagnetic"}, "run_times": {"this_property": ["Our DFT code, r²SCAN single point with Bader charges (24 atoms, 256 k-points, spin-polarised): 51 s on 16 vCPUs (AMD EPYC)."]}}